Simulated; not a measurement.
{"series": "Dopants on 6.25% of the Ga sites of GaAlAs₂ (6.8×10²⁰ cm⁻³)", "what_changes": "the dopant", "about": "These values are gathered from the members' own records, and the series may have further members that aren't given here. A pair of members is compared in the methods that have both. The methods disagree on it if two put it in opposite orders, each by more than any stated margin, and it's otherwise too close to tell if one is within that margin. Signs are counted likewise. A percentage is null where the mean size is within the margin. Agreement between methods doesn't show that they're right.", "quantities": [{"quantity": "free electrons for each dopant, with holes negative", "methods_and_checks": ["Plane-wave PAW calculations in VASP 6.6.1 (our patched build) of ordered supercells with the undoped lattice, on r²SCAN's structures (with rVV10 in a layered host), with no spin–orbit coupling. Our own script unfolds their bands onto the host's."], "members": [{"member": "Be", "HSE06": -1.0, "r²SCAN": -1.0, "TASK": -1.0, "LAK": -1.0}, {"member": "C", "note": "In TASK and LAK it has a moment. In r²SCAN, TASK and LAK a band edge isn't well defined.", "r²SCAN": 0.0, "TASK": 0.0, "LAK": 0.0}, {"member": "Mg", "note": "In TASK and LAK a band edge isn't well defined.", "HSE06": -1.0, "r²SCAN": -1.0, "TASK": -1.0, "LAK": -1.0}, {"member": "Si", "HSE06": 1.0, "r²SCAN": 1.0, "TASK": 1.0, "LAK": 1.0}, {"member": "Zn", "HSE06": -1.0, "r²SCAN": -1.0, "TASK": -1.0, "LAK": -1.0}, {"member": "Cd", "HSE06": -1.0, "r²SCAN": -1.0, "TASK": -1.0, "LAK": -1.0}], "agreement": {"margin": 0.15, "all methods": {"on_each_member's_sign": {"agree": 5, "disagree": 0, "too_close_to_tell": 1}, "on_each_pair's_order": {"agree": 9, "disagree": 0, "too_close_to_tell": 6}}, "TASK against r²SCAN": {"on_each_member's_sign": {"agree": 5, "disagree": 0, "too_close_to_tell": 1}, "on_each_pair's_order": {"agree": 9, "disagree": 0, "too_close_to_tell": 6}, "mean_difference": 0.0, "mean_absolute_difference_as_percent_of_the_mean_size": 0.0, "mean_absolute_difference_in_changes_between_members_as_percent_of_their_mean_size": 0.0}, "LAK against r²SCAN": {"on_each_member's_sign": {"agree": 5, "disagree": 0, "too_close_to_tell": 1}, "on_each_pair's_order": {"agree": 9, "disagree": 0, "too_close_to_tell": 6}, "mean_difference": 0.0, "mean_absolute_difference_as_percent_of_the_mean_size": 0.0, "mean_absolute_difference_in_changes_between_members_as_percent_of_their_mean_size": 0.0}, "HSE06 against r²SCAN": {"on_each_member's_sign": {"agree": 5, "disagree": 0}, "on_each_pair's_order": {"agree": 4, "disagree": 0, "too_close_to_tell": 6}, "mean_difference": 0.0, "mean_absolute_difference_as_percent_of_the_mean_size": 0.0, "mean_absolute_difference_in_changes_between_members_as_percent_of_their_mean_size": 0.0}}}, {"quantity": "the change in the gap between the host's band edges, at the undoped lattice, in eV", "methods_and_checks": ["Plane-wave PAW calculations in VASP 6.6.1 (our patched build) of ordered supercells with the undoped lattice, on r²SCAN's structures (with rVV10 in a layered host), with no spin–orbit coupling. Our own script unfolds their bands onto the host's. None of these functionals has the carriers' dynamical screening, which narrows a real doped crystal's gap, and only the hybrid has part of their exchange. The gap's narrowing by carriers missed our check: for Si in β-Ga₂O₃ and Zn in GaAs, HSE06 gave only about 12% of that inferred from measurements, and the meta-GGAs about 5%. For 11 isovalent dopants in tetrahedral hosts and In₂O₃, HSE06's change of gap, with the lattice free, always had the measured sign, and a median error of 0.02 eV, or 18% (15 to 34% in the meta-GGAs). It missed our check on the differences between one host's dopants. The array's shape matters. For 147 dopants in two shapes of cell, scaled to one concentration, r²SCAN's change of gap differed by a median of 0.012 eV (28% of it), and for one in ten by over 0.04 eV, or more than its own size. The edges are the host's own, at Γ and at R, and each is the mean of any states that the dopant splits, at one k-point of the cell. Its own states, a split-off one or another valley may lie further into the gap."], "members": [{"member": "Be", "HSE06": -0.004, "r²SCAN": 0.023, "TASK": 0.013, "LAK": 0.009}, {"member": "C", "note": "In TASK and LAK it has a moment. In r²SCAN, TASK and LAK a band edge isn't well defined."}, {"member": "Mg", "note": "In TASK and LAK a band edge isn't well defined.", "HSE06": -0.005, "r²SCAN": 0.019}, {"member": "Si", "HSE06": -0.088, "r²SCAN": -0.059, "TASK": -0.07, "LAK": -0.067}, {"member": "Zn", "HSE06": -0.028, "r²SCAN": -0.004, "TASK": -0.017, "LAK": -0.023}, {"member": "Cd", "HSE06": -0.059, "r²SCAN": -0.035, "TASK": -0.053, "LAK": -0.063}], "agreement": {"margin": 0.01, "all methods": {"on_each_member's_sign": {"agree": 2, "disagree": 0, "too_close_to_tell": 3}, "on_each_pair's_order": {"agree": 8, "disagree": 0, "too_close_to_tell": 2}}, "r²SCAN against HSE06": {"on_each_member's_sign": {"agree": 2, "disagree": 0, "too_close_to_tell": 3}, "on_each_pair's_order": {"agree": 9, "disagree": 0, "too_close_to_tell": 1}, "mean_difference": 0.0256, "mean_absolute_difference_as_percent_of_the_mean_size": 69.6, "mean_absolute_difference_in_changes_between_members_as_percent_of_their_mean_size": 5.9}, "TASK against HSE06": {"on_each_member's_sign": {"agree": 3, "disagree": 0, "too_close_to_tell": 1}, "on_each_pair's_order": {"agree": 6, "disagree": 0}, "mean_difference": 0.013, "mean_absolute_difference_as_percent_of_the_mean_size": 29.1, "mean_absolute_difference_in_changes_between_members_as_percent_of_their_mean_size": 14.8}, "LAK against HSE06": {"on_each_member's_sign": {"agree": 3, "disagree": 0, "too_close_to_tell": 1}, "on_each_pair's_order": {"agree": 5, "disagree": 0, "too_close_to_tell": 1}, "mean_difference": 0.00875, "mean_absolute_difference_as_percent_of_the_mean_size": 24.0, "mean_absolute_difference_in_changes_between_members_as_percent_of_their_mean_size": 29.3}}}, {"quantity": "the change in the gap once the lattice is free, in eV", "methods_and_checks": ["Plane-wave PAW calculations in VASP 6.6.1 (our patched build) of ordered supercells with the undoped lattice, on r²SCAN's structures (with rVV10 in a layered host), with no spin–orbit coupling. Our own script unfolds their bands onto the host's. None of these functionals has the carriers' dynamical screening, which narrows a real doped crystal's gap, and only the hybrid has part of their exchange. The gap's narrowing by carriers missed our check: for Si in β-Ga₂O₃ and Zn in GaAs, HSE06 gave only about 12% of that inferred from measurements, and the meta-GGAs about 5%. For 11 isovalent dopants in tetrahedral hosts and In₂O₃, HSE06's change of gap, with the lattice free, always had the measured sign, and a median error of 0.02 eV, or 18% (15 to 34% in the meta-GGAs). It missed our check on the differences between one host's dopants. The array's shape matters. For 147 dopants in two shapes of cell, scaled to one concentration, r²SCAN's change of gap differed by a median of 0.012 eV (28% of it), and for one in ten by over 0.04 eV, or more than its own size. The edges are the host's own, at Γ and at R, and each is the mean of any states that the dopant splits, at one k-point of the cell. Its own states, a split-off one or another valley may lie further into the gap. To that is added the undoped host's change of gap, in r²SCAN, under the strain that would free the doped cell."], "members": [{"member": "Be", "HSE06": 0.02, "r²SCAN": 0.047, "TASK": 0.037, "LAK": 0.033}, {"member": "C", "note": "In TASK and LAK it has a moment. In r²SCAN, TASK and LAK a band edge isn't well defined."}, {"member": "Mg", "note": "In TASK and LAK a band edge isn't well defined.", "HSE06": -0.022, "r²SCAN": 0.003}, {"member": "Si", "HSE06": -0.088, "r²SCAN": -0.059, "TASK": -0.07, "LAK": -0.067}, {"member": "Zn", "HSE06": -0.027, "r²SCAN": -0.003, "TASK": -0.016, "LAK": -0.022}, {"member": "Cd", "HSE06": -0.081, "r²SCAN": -0.057, "TASK": -0.075, "LAK": -0.085}], "agreement": {"margin": 0.01, "all methods": {"on_each_member's_sign": {"agree": 3, "disagree": 0, "too_close_to_tell": 2}, "on_each_pair's_order": {"agree": 8, "disagree": 0, "too_close_to_tell": 2}}, "r²SCAN against HSE06": {"on_each_member's_sign": {"agree": 3, "disagree": 0, "too_close_to_tell": 2}, "on_each_pair's_order": {"agree": 8, "disagree": 0, "too_close_to_tell": 2}, "mean_difference": 0.0258, "mean_absolute_difference_as_percent_of_the_mean_size": 54.2, "mean_absolute_difference_in_changes_between_members_as_percent_of_their_mean_size": 4.7}, "TASK against HSE06": {"on_each_member's_sign": {"agree": 4, "disagree": 0}, "on_each_pair's_order": {"agree": 5, "disagree": 0, "too_close_to_tell": 1}, "mean_difference": 0.013, "mean_absolute_difference_as_percent_of_the_mean_size": 24.1, "mean_absolute_difference_in_changes_between_members_as_percent_of_their_mean_size": 11.1}, "LAK against HSE06": {"on_each_member's_sign": {"agree": 4, "disagree": 0}, "on_each_pair's_order": {"agree": 5, "disagree": 0, "too_close_to_tell": 1}, "mean_difference": 0.00875, "mean_absolute_difference_as_percent_of_the_mean_size": 19.9, "mean_absolute_difference_in_changes_between_members_as_percent_of_their_mean_size": 22.0}}}, {"quantity": "the Fermi level's depth into the valence band, in eV", "methods_and_checks": ["Plane-wave PAW calculations in VASP 6.6.1 (our patched build) of ordered supercells with the undoped lattice, on r²SCAN's structures (with rVV10 in a layered host), with no spin–orbit coupling. Our own script unfolds their bands onto the host's. The rise of the absorption edge, or of the Fermi level over the valence edge, missed our check: for 10 donors in oxides and GaN, HSE06's was always above the measured one, by a median of 0.24 eV, or 82%, and the meta-GGAs' by 0.23 to 0.29 eV. It had the right order in 39 of the 41 pairs of one lab's samples that differ by over 0.05 eV. Between two shapes of cell, for 120 donors and acceptors in r²SCAN, the dopant's effect on the Fermi level differed by a median of 0.006 eV (2% of its depth), and for one in ten by over 0.04 eV (9%). Its effect on the mass differed by under 4% of the mass for nine in ten."], "members": [{"member": "Be", "HSE06": 0.193, "r²SCAN": 0.179, "TASK": 0.185, "LAK": 0.179}, {"member": "Mg", "note": "In TASK and LAK a band edge isn't well defined.", "HSE06": 0.19, "r²SCAN": 0.174, "TASK": 0.18, "LAK": 0.174}, {"member": "Zn", "HSE06": 0.195, "r²SCAN": 0.18, "TASK": 0.185, "LAK": 0.179}, {"member": "Cd", "HSE06": 0.195, "r²SCAN": 0.178, "TASK": 0.182, "LAK": 0.175}], "agreement": {"margin": 0.03, "all methods": {"on_each_member's_sign": {"agree": 4, "disagree": 0}, "on_each_pair's_order": {"agree": 0, "disagree": 0, "too_close_to_tell": 6}}, "r²SCAN against HSE06": {"on_each_member's_sign": {"agree": 4, "disagree": 0}, "on_each_pair's_order": {"agree": 0, "disagree": 0, "too_close_to_tell": 6}, "mean_difference": -0.0155, "mean_absolute_difference_as_percent_of_the_mean_size": 8.0, "mean_absolute_difference_in_changes_between_members_as_percent_of_their_mean_size": null}, "TASK against HSE06": {"on_each_member's_sign": {"agree": 4, "disagree": 0}, "on_each_pair's_order": {"agree": 0, "disagree": 0, "too_close_to_tell": 6}, "mean_difference": -0.0103, "mean_absolute_difference_as_percent_of_the_mean_size": 5.3, "mean_absolute_difference_in_changes_between_members_as_percent_of_their_mean_size": null}, "LAK against HSE06": {"on_each_member's_sign": {"agree": 4, "disagree": 0}, "on_each_pair's_order": {"agree": 0, "disagree": 0, "too_close_to_tell": 6}, "mean_difference": -0.0165, "mean_absolute_difference_as_percent_of_the_mean_size": 8.5, "mean_absolute_difference_in_changes_between_members_as_percent_of_their_mean_size": null}}}, {"quantity": "the holes' optical mass, in free electron masses", "methods_and_checks": ["Plane-wave PAW calculations in VASP 6.6.1 (our patched build) of ordered supercells with the undoped lattice, on r²SCAN's structures (with rVV10 in a layered host), with no spin–orbit coupling. Our own script unfolds their bands onto the host's. The masses missed our check against measured plasma energies: for 10 pairs of host and dopant, HSE06's median error was 32%, and the meta-GGAs' 19 to 34%. In HSE06, Mo in In₂O₃ got no mass, and counts as a miss. P in Ge was within 1%, Sn in In₂O₃ about 10% too light, C in GaAs 45% too heavy, and Nb in SrTiO₃ 65% too light. Two labs' masses for Al in ZnO themselves differ by a factor of 1.8. Between two shapes of cell, for 120 donors and acceptors in r²SCAN, the dopant's effect on the Fermi level differed by a median of 0.006 eV (2% of its depth), and for one in ten by over 0.04 eV (9%). Its effect on the mass differed by under 4% of the mass for nine in ten."], "members": [{"member": "Be", "HSE06": 0.465, "r²SCAN": 0.483, "TASK": 0.478, "LAK": 0.497}, {"member": "Mg", "note": "In TASK and LAK a band edge isn't well defined.", "HSE06": 0.483, "r²SCAN": 0.504, "TASK": 0.5, "LAK": 0.519}, {"member": "Zn", "HSE06": 0.468, "r²SCAN": 0.487, "TASK": 0.484, "LAK": 0.503}, {"member": "Cd", "HSE06": 0.488, "r²SCAN": 0.509, "TASK": 0.508, "LAK": 0.531}], "agreement": {"margin": 0.04, "all methods": {"on_each_member's_sign": {"agree": 4, "disagree": 0}, "on_each_pair's_order": {"agree": 0, "disagree": 0, "too_close_to_tell": 6}}, "r²SCAN against HSE06": {"on_each_member's_sign": {"agree": 4, "disagree": 0}, "on_each_pair's_order": {"agree": 0, "disagree": 0, "too_close_to_tell": 6}, "mean_difference": 0.0197, "mean_absolute_difference_as_percent_of_the_mean_size": 4.1, "mean_absolute_difference_in_changes_between_members_as_percent_of_their_mean_size": null}, "TASK against HSE06": {"on_each_member's_sign": {"agree": 4, "disagree": 0}, "on_each_pair's_order": {"agree": 0, "disagree": 0, "too_close_to_tell": 6}, "mean_difference": 0.0165, "mean_absolute_difference_as_percent_of_the_mean_size": 3.5, "mean_absolute_difference_in_changes_between_members_as_percent_of_their_mean_size": null}, "LAK against HSE06": {"on_each_member's_sign": {"agree": 4, "disagree": 0}, "on_each_pair's_order": {"agree": 0, "disagree": 0, "too_close_to_tell": 6}, "mean_difference": 0.0365, "mean_absolute_difference_as_percent_of_the_mean_size": 7.7, "mean_absolute_difference_in_changes_between_members_as_percent_of_their_mean_size": null}}}, {"quantity": "the holes' optical mass over that of the undoped host's rigid bands with as many, less one, in %", "methods_and_checks": ["Plane-wave PAW calculations in VASP 6.6.1 (our patched build) of ordered supercells with the undoped lattice, on r²SCAN's structures (with rVV10 in a layered host), with no spin–orbit coupling. Our own script unfolds their bands onto the host's. Between two shapes of cell, for 120 donors and acceptors in r²SCAN, the dopant's effect on the Fermi level differed by a median of 0.006 eV (2% of its depth), and for one in ten by over 0.04 eV (9%). Its effect on the mass differed by under 4% of the mass for nine in ten."], "members": [{"member": "Be", "HSE06": 0.0, "r²SCAN": 1.0, "TASK": 1.0, "LAK": 1.0}, {"member": "Mg", "note": "In TASK and LAK a band edge isn't well defined.", "HSE06": 4.0, "r²SCAN": 5.0, "TASK": 6.0, "LAK": 5.0}, {"member": "Zn", "HSE06": 1.0, "r²SCAN": 2.0, "TASK": 2.0, "LAK": 2.0}, {"member": "Cd", "HSE06": 5.0, "r²SCAN": 6.0, "TASK": 7.0, "LAK": 8.0}], "agreement": {"margin": 8.0, "all methods": {"on_each_member's_sign": {"agree": 0, "disagree": 0, "too_close_to_tell": 4}, "on_each_pair's_order": {"agree": 0, "disagree": 0, "too_close_to_tell": 6}}, "r²SCAN against HSE06": {"on_each_member's_sign": {"agree": 0, "disagree": 0, "too_close_to_tell": 4}, "on_each_pair's_order": {"agree": 0, "disagree": 0, "too_close_to_tell": 6}, "mean_difference": 1.0, "mean_absolute_difference_as_percent_of_the_mean_size": null, "mean_absolute_difference_in_changes_between_members_as_percent_of_their_mean_size": null}, "TASK against HSE06": {"on_each_member's_sign": {"agree": 0, "disagree": 0, "too_close_to_tell": 4}, "on_each_pair's_order": {"agree": 0, "disagree": 0, "too_close_to_tell": 6}, "mean_difference": 1.5, "mean_absolute_difference_as_percent_of_the_mean_size": null, "mean_absolute_difference_in_changes_between_members_as_percent_of_their_mean_size": null}, "LAK against HSE06": {"on_each_member's_sign": {"agree": 0, "disagree": 0, "too_close_to_tell": 4}, "on_each_pair's_order": {"agree": 0, "disagree": 0, "too_close_to_tell": 6}, "mean_difference": 1.5, "mean_absolute_difference_as_percent_of_the_mean_size": null, "mean_absolute_difference_in_changes_between_members_as_percent_of_their_mean_size": null}}}, {"quantity": "the lattice's mean linear strain over the dopants' density, in Å³", "methods_and_checks": [{"for": ["Be", "C", "Mg", "Zn", "Cd"], "about": "r²SCAN in VASP 6.6.1 (our patched build): the stress of an ordered supercell, relaxed at the undoped lattice, over the host's stiffness. Against measured lattices, for 17 dopants in Si, Ge, diamond, GaAs, GaSb and two oxides, the median error in the strain over the dopants' density was 0.25 Å³, or 9%, with every sign right, which passed our check. In those oxides, Nb's in SrTiO₃ was 1% too large, and Sn's in In₂O₃ 37% too small. It has no layered host."}, {"for": ["Si"], "about": "r²SCAN in VASP 6.6.1 (our patched build): the stress of an ordered supercell, relaxed at the undoped lattice, over the host's stiffness. Against measured lattices, for 17 dopants in Si, Ge, diamond, GaAs, GaSb and two oxides, the median error in the strain over the dopants' density was 0.25 Å³, or 9%, with every sign right, which passed our check. In those oxides, Nb's in SrTiO₃ was 1% too large, and Sn's in In₂O₃ 37% too small. It has no layered host. "}], "members": [{"member": "Be", "r²SCAN": -3.86}, {"member": "C", "note": "In TASK and LAK it has a moment. In r²SCAN, TASK and LAK a band edge isn't well defined.", "r²SCAN": -6.5}, {"member": "Mg", "note": "In TASK and LAK a band edge isn't well defined.", "r²SCAN": 2.31}, {"member": "Si", "r²SCAN": 0.08}, {"member": "Zn", "r²SCAN": -0.29}, {"member": "Cd", "r²SCAN": 3.06}]}, {"quantity": "the scattering potential for holes, in eV Å³", "methods_and_checks": ["Plane-wave PAW calculations in VASP 6.6.1 (our patched build) of ordered supercells with the undoped lattice, on r²SCAN's structures (with rVV10 in a layered host), with no spin–orbit coupling. Our own script unfolds their bands onto the host's. The array folds host states near the valence edge onto each other, and the dopant's self-consistent potential mixes them. The scattering potential is the root-mean-square matrix element between those that first become nearly level, about 0.21 eV from the edge and 0.55 Å⁻¹ apart, times the cell's volume. Where a second band is nearly level at the same wavevector, the mean includes the element with it too, which may be zero by symmetry. In the Born approximation the rate of scattering between them goes as its square. It isn't a mobility, and says nothing of scattering between other states. It's left out where the dopant mixes them strongly with further levels. It hasn't been checked against measurements."], "members": [{"member": "Be", "HSE06": 17.0, "r²SCAN": 15.0, "TASK": 15.0, "LAK": 15.0}, {"member": "Mg", "note": "In TASK and LAK a band edge isn't well defined.", "HSE06": 11.0, "r²SCAN": 9.0, "TASK": 9.0, "LAK": 10.0}, {"member": "Zn", "HSE06": 9.0, "r²SCAN": 8.0, "TASK": 9.0, "LAK": 9.0}, {"member": "Cd", "HSE06": 22.0, "r²SCAN": 18.0, "TASK": 19.0, "LAK": 17.0}], "agreement": {"margin": 10.0, "all methods": {"on_each_member's_sign": {"agree": 2, "disagree": 0, "too_close_to_tell": 2}, "on_each_pair's_order": {"agree": 0, "disagree": 0, "too_close_to_tell": 6}}, "r²SCAN against HSE06": {"on_each_member's_sign": {"agree": 2, "disagree": 0, "too_close_to_tell": 2}, "on_each_pair's_order": {"agree": 0, "disagree": 0, "too_close_to_tell": 6}, "mean_difference": -2.25, "mean_absolute_difference_as_percent_of_the_mean_size": 15.3, "mean_absolute_difference_in_changes_between_members_as_percent_of_their_mean_size": null}, "TASK against HSE06": {"on_each_member's_sign": {"agree": 2, "disagree": 0, "too_close_to_tell": 2}, "on_each_pair's_order": {"agree": 0, "disagree": 0, "too_close_to_tell": 6}, "mean_difference": -1.75, "mean_absolute_difference_as_percent_of_the_mean_size": 11.9, "mean_absolute_difference_in_changes_between_members_as_percent_of_their_mean_size": null}, "LAK against HSE06": {"on_each_member's_sign": {"agree": 2, "disagree": 0, "too_close_to_tell": 2}, "on_each_pair's_order": {"agree": 0, "disagree": 0, "too_close_to_tell": 6}, "mean_difference": -2.0, "mean_absolute_difference_as_percent_of_the_mean_size": 13.6, "mean_absolute_difference_in_changes_between_members_as_percent_of_their_mean_size": null}}}]}